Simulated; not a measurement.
{"formula": "Ba2InGa3Sn4", "space_group": "P-4m2", "property": "electric field gradients and quadrupole couplings", "method": {"name": "r²SCAN", "program": "dft", "known_error": "In our tests on 74 crystals, 83 quadrupole couplings of various elements lay typically 10% from the measured ones, and within 25% four times in five, though small ones can be far off."}, "notes": ["The gradients are for atoms at rest. Vzz is the tensor's principal value of largest size. A coupling is the size of eQVzz/h, for the isotope's tabulated quadrupole moment Q (Stone, IAEA, INDC(NDS)-0833, 2021). A site's number counts its element's sites in the structure's order.", "Spin–orbit coupling is left out, which can move the gradients at and beside In and Sn. In our tests it moved some heavy elements' by next to nothing, and Bi's in Bi₂Se₃ by over half.", "The remaining notes are on the crystal's structure and ground state.", "r²SCAN puts grey tin, the reference for Sn, about 0.1 eV per atom too far below white tin, the metal (against the real difference in Mehl et al., arXiv:2010.07168). So a metal's formation energy can be about 0.1 eV too high for each Sn atom, as our fit to measured intermetallics also finds, with a wide scatter. That changes its energy above the hull only where elemental Sn is a competing phase."], "caution": "Some of these results are doubtful; see the notes after them.", "structure": {"cell": {"a": 5.174, "c": 10.588}, "sites": [["Ba", "2g", 0, 0.5, 0.2515], ["In", "1a", 0, 0, 0], ["Ga", "1b", 0.5, 0.5, 0], ["Ga", "2g", 0, 0.5, 0.6123], ["Sn", "1c", 0.5, 0.5, 0.5], ["Sn", "1d", 0, 0, 0.5], ["Sn", "2g", 0, 0.5, 0.8695]], "relaxed_in": "r²SCAN", "starting_structure": "a calculated one from the Alexandria database"}, "values": {"sites": {"Ba": {"Vzz_1e21_V_per_m2": -0.44, "asymmetry": 0.1, "isotope": "137Ba", "quadrupole_coupling_size_MHz": 2.54, "highest_NQR_line_MHz": 1.27}, "In": {"Vzz_1e21_V_per_m2": -5.66, "asymmetry": 0.0, "isotope": "115In", "quadrupole_coupling_size_MHz": 106, "highest_NQR_line_MHz": 17.6}, "Ga1": {"Vzz_1e21_V_per_m2": -3.84, "asymmetry": 0.0, "Vzz_axis": "along c", "isotope": "69Ga", "quadrupole_coupling_size_MHz": 15.9, "highest_NQR_line_MHz": 7.93}, "Ga2": {"Vzz_1e21_V_per_m2": -1.93, "asymmetry": 0.04, "Vzz_axis": "along c (towards a neighbouring Sn)", "isotope": "69Ga", "quadrupole_coupling_size_MHz": 7.96, "highest_NQR_line_MHz": 3.98}, "Sn1": {"Vzz_1e21_V_per_m2": -18.2, "asymmetry": 0.0}, "Sn2": {"Vzz_1e21_V_per_m2": -18.2, "asymmetry": 0.0}, "Sn3": {"Vzz_1e21_V_per_m2": -3.15, "asymmetry": 0.72}}}, "ground_state": {"method": "r²SCAN", "program": "dft", "energy_above_hull_meV_per_atom": 41, "magnetic_order": "none"}, "notes_on_the_results": {"notes": ["At Ga1, a coarser mesh of k-points changes the gradient by 6%.", "By Löwdin's projections, Ga1's p orbital along the axis of Vzz holds 0.73 electrons, and the two across it 0.59 each on average; Ga2's p orbital along the axis of Vzz holds 0.74 electrons, and the two across it 0.71 each on average. These counts move charge from anions to cations, so they compare only between sites with like neighbours, and to about 0.03 electron. In our tests an imbalance of under 0.2 electron followed the gradient poorly.", "At Ba, In, Sn1, Sn2 and Sn3, a coarser mesh of k-points may change the gradient by up to a quarter, or by 0.04 × 10²¹ V/m² where it is small."]}, "run_times": {"this_property": ["r²SCAN single point with electric field gradients, 2 runs (10 atoms): 12 s (648 k-points) and 30 s (1,440 k-points) on 16 vCPUs (AMD EPYC).", "r²SCAN single point (10 atoms, 294 k-points): 46 s on 4 vCPUs (AMD EPYC).", "Together these used 14 vCPU-minutes."]}}